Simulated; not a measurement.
{"formula": "InAlF6", "space_group": "P-31c", "property": "dielectric response", "method": {"name": "r²SCAN perturbation theory, at 0 K", "program": "dft", "known_error": "In our tests against measurements, in r²SCAN, electronic permittivities of main-group and closed-shell compounds were typically 4% too high (65 crystals), and static ones under 20 were 4% off (85, mostly measured at room temperature)."}, "notes": ["The indices and the reflectance, at normal incidence, hold well below the gap and above the vibrations, and the polarisability is by Clausius and Mossotti's relation. A single permittivity is a mean over directions, and the single index and the reflectance follow from the mean electronic permittivity. The principal indices are listed lowest first, and the birefringence is their spread.", "Tensors have x along a and y in the plane of a and b, and a Born tensor is that of the atom at its site's listed position, with a row for each direction of the field.", "The listed frequencies are harmonic, at Γ and transverse, with each degenerate set given once. Stability away from Γ wasn't calculated.", "The remaining notes are on the crystal's structure and ground state.", "The gap of a halide in r²SCAN is typically 25 to 35% too narrow, by our tests."], "caution": "The crystal's structure or ground state is in some doubt; see the notes after the results.", "values": {"static_permittivity": 5.56, "electronic_permittivity": 2.15, "ionic_permittivity": 3.41, "refractive_index": 1.47, "principal_refractive_indices": [1.461, 1.461, 1.475], "birefringence": 0.014, "reflectance_below_the_gap": 0.036, "electronic_polarisability_Å3_per_formula_unit": 6.35, "static_permittivity_tensor": [[5.33, 0, 0], [0, 5.33, 0], [0, 0, 6.02]], "electronic_permittivity_tensor": [[2.13, 0, 0], [0, 2.13, 0], [0, 0, 2.17]], "born_charges_e": [{"site": "In", "mean": 3.2, "tensor": [[3.16, 0, 0], [0, 3.16, 0], [0, 0, 3.27]]}, {"site": "Al", "mean": 3.07, "tensor": [[2.99, 0.34, 0], [-0.34, 2.99, 0], [0, 0, 3.23]]}, {"site": "F", "mean": -1.04, "tensor": [[-0.77, -0.03, -0.01], [0.05, -1.28, -0.43], [0.02, -0.42, -1.08]]}], "infrared_active_frequencies_cm-1": [135, 181, 189, 218, 259, 282, 423, 437, 444, 559, 585, 589], "permittivity_that_each_adds": [0.09, 0.7, 1.17, 0.0, 0.07, 0.27, 0.25, 0.0, 0.0, 0.24, 0.32, 0.32], "other_optical_frequencies_cm-1": [103, 130, 165, 193, 196, 246, 256, 317, 321, 338, 341, 344, 434, 435, 489, 628, 631, 719], "highest_polar_longitudinal_frequency_cm-1": 723}, "structure": {"cell": {"a": 4.924, "c": 9.149}, "sites": [["In", "2c", "1/3", "2/3", 0.25], ["Al", "2b", 0, 0, 0], ["F", "12i", 0.0169, 0.3074, 0.1147]], "relaxed_in": "r²SCAN", "starting_structure": "a calculated one from the Alexandria database"}, "ground_state": {"method": "r²SCAN", "program": "dft", "energy_above_hull_meV_per_atom": 10, "magnetic_order": "none"}, "notes_on_the_results": {"notes": ["Of the 3.41 that the ions add to the mean permittivity, 1.17 comes from the vibration at 189 cm⁻¹ (kinetic energy 65% F and 32% In), 0.70 from that at 181 cm⁻¹ (66% F and 33% In) and 0.32 from that at 589 cm⁻¹ (58% F and 41% Al). The polar vibrations' mean frequency, weighted by what each adds and taken over inverse squares, is 231 cm⁻¹. That leaves out those under 181 cm⁻¹, which together add only 0.09.", "The lowest optical vibration's kinetic energy is 54% F and 46% In, and the highest one's 52% F and 48% Al.", "The structure's symmetry forbids piezoelectricity.", "The remaining notes are on the crystal's structure and ground state.", "Another structure of this formula, one from Alexandria in space group R-3, lies 10 meV per atom below the crystal."]}, "run_times": {"this_property": ["r²SCAN DFPT Γ-point phonons, permittivity and Born charges with their ground state (16 atoms, 75 k-points, further k-points of its own for the field's response): 43 s on 16 vCPUs (Intel Xeon)."]}}